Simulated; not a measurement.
{"formula": "EuPdCuP2", "space_group": "I-4m2", "property": "plasma frequency and Fermi velocity", "method": {"name": "r²SCAN", "program": "The DFT code and BoltzTraP2 26.3.1", "known_error": "In our tests on 28 metals, its plasma frequencies missed the measured ones by 13% in the median and were mostly too high, most of all in the magnets Fe and FeSn, at 1.7 and 2.6 times the measured."}, "notes": ["BoltzTraP2 interpolated the bands from 264 irreducible k-points. The sums over the Fermi surface are at 300 K, without spin–orbit coupling. The plasma frequency is Drude's, unscreened. All electrons are taken to have one mean free path λ, which isn't calculated. Correlations that make electrons heavier are left out.", "These are the figures of the magnetic order that is given, and can change much with that order.", "The remaining notes are on the crystal's structure and ground state.", "r²SCAN puts Eu's filled 4f levels too high, which narrows the gap of a compound of divalent Eu or closes it, and its volume can be 5% too small.", "r²SCAN can choose the wrong magnetic order in a metal."], "caution": "The crystal's structure or ground state is in some doubt; see the notes after the results.", "structure": {"cell": {"a": 4.082, "c": 9.917}, "sites": [["Eu", "2a", 0, 0, 0], ["Pd", "2c", 0, 0.5, 0.25], ["Cu", "2d", 0, 0.5, 0.75], ["P", "4e", 0, 0, 0.3856]], "relaxed_in": "r²SCAN", "starting_structure": "a calculated one from the Open Quantum Materials Database"}, "values": {"plasma_frequency_eV": 3.79, "rms_fermi_velocity_1e5_m_per_s": 4.97, "resistivity_times_mean_free_path_1e-16_ohm_m2": 18.7, "lowest_plasma_frequency_eV": 3.72, "highest_plasma_frequency_eV": 3.91, "resistivity_times_mean_free_path_along_best_axis_1e-16_ohm_m2": 17.4, "resistivity_times_mean_free_path_along_worst_axis_1e-16_ohm_m2": 19.5, "spin_polarisation_of_current_percent": -25}, "ground_state": {"method": "r²SCAN", "program": "dft", "energy_above_hull_meV_per_atom": 0, "magnetic_order": "ferromagnetic", "kind_of_order_is_decided_in_this_method": false}, "notes_on_the_results": {"notes": ["The plasma frequency is 3.72 eV in the ab plane and 3.91 along c, with a root mean square of 3.79.", "The resistivity times λ is 19.5 × 10⁻¹⁶ Ω m² in the ab plane and 17.4 along c, with a harmonic mean of 18.7.", "The mean plasma frequency is 2.32 eV for the majority spin and 2.99 eV for the minority spin, which add in squares. In these sums the two spins have 0.27 and 0.10 states per eV and atom, with root-mean-square velocities of 3.56 and 7.61 × 10⁵ m/s. With one relaxation time, the current's spin polarisation is 25%, in favour of the minority spin.", "The remaining notes are on the crystal's structure and ground state.", "The magnetic order is undecided, since the lowest states are too close to rank with confidence."]}, "run_times": {"this_property": ["r²SCAN single point with band energies (5 atoms, 1,152 k-points, bands at 89 k-points, spin-polarised): 38 s on 4 vCPUs (Intel Xeon).", "r²SCAN single point with band energies, 2 runs (5 atoms, 1,152 k-points, spin-polarised): 26 s (bands at 264 k-points) and 27 s (bands at 320 k-points) on 16 vCPUs (Intel Xeon).", "BoltzTraP2, band interpolation and Boltzmann transport, 2 runs (5 atoms, 12 bands): 20 s (89 irreducible k-points) and 27 s (264 irreducible k-points) on 4 vCPUs (AMD EPYC).", "Together these used 20 vCPU-minutes."]}}